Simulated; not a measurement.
{"formula": "CrVMo2O6", "space_group": "R3", "property": "surface energy and band edges", "of": {"face": "(1 1 -2 0)", "terminations": ["O, with O at 0.13 Å and O at 0.30 Å beneath it as cut", "O, with O at 0.09 Å and O at 0.29 Å beneath it as cut"]}, "method": {"name": "r²SCAN+U (U = 1 eV on Cr, 1 eV on V and 2.7 eV on Mo) on a slab, with HSE06 for the band edges that are marked so", "program": "our DFT code", "known_error": "Magnets with a gap are untested, and on ten faces of other crystals ionisation energies were on average 0.8 eV too low in r²SCAN and 0.4 eV off in HSE06, and up to 1.7 and 1.1 too low. No slab in those tests had a U."}, "notes": ["The slab was started in the crystal's magnetic order, and no other was tried at the face.", "The band edges are the crystal's own, and leave out the face's states in the gap, which either side may hold.", "The moments are sizes, for each element's outermost atoms, however deep those lie. Each is within a sphere whose radius is about 0.4 of its atom's shortest bond, so a change in that bond at the face changes the value by that alone.", "The slab's two sides differ, so its energy and stress are their means, and any pair of numbers is in the order of the terminations.", "The slab is bare and stoichiometric. A learned potential (PET-OMat) chose its cut and starting positions, from which r²SCAN+U relaxed it, with its middle held. A reconstruction may have been missed.", "The remaining notes are on the crystal's structure and ground state.", "In r²SCAN+U, our DFT code puts Mo₂O₃, of which our lists have no measured sample, 0.2 eV per Mo below a mixture of Mo and MoO₂, with the metal at its fitted energy. VASP, whose U acts on other orbitals, puts it 0.1 eV above. So the energy of a reaction in which trivalent Mo changes its valence is unsure by a few tenths of an eV per Mo, which can bear on the energy above the hull.", "The gap in r²SCAN+U may be too narrow, but a U on Mo or W can also open a gap in a crystal that is really a metal.", "r²SCAN+U can choose the wrong magnetic order, or give one to a crystal that really has none."], "caution": "Some of these results are doubtful; see the notes after them.", "structure": {"cell": {"a": 5.167, "c": 14.234}, "sites": [["Cr", "3a", 0, 0, 0], ["V", "3a", 0, 0, 0.4971], ["Mo", "3a", 0, 0, 0.1941], ["Mo", "3a", 0, 0, 0.6923], ["O", "9b", 0.0112, 0.3705, 0.2615], ["O", "9b", 0.0219, 0.7051, 0.0935]], "relaxed_in": "r²SCAN+U (U = 1 eV on Cr, 1 eV on V and 2.7 eV on Mo)", "starting_structure": "a calculated one from the Alexandria database", "slab": {"atoms": 120, "thickness_A": 15.5, "surface_cell": {"a": 8.95, "b": 9.95, "gamma": 107.5}}}, "values": {"mean_surface_energy_J_per_m2": 1.79, "ionisation_energy_eV": [5.21, 5.47], "electron_affinity_eV": [3.71, 3.98], "ionisation_energy_hse06_eV": [5.17, 5.37], "electron_affinity_hse06_eV": [3.11, 3.32], "filled_surface_states_above_valence_top_eV": 0.68, "mean_tensile_surface_stress_averaged_over_directions_N_per_m": 1.1, "outer_atoms_move_out_from_slab_middle_A": [{"O": -0.16}, {"O": -0.08}], "moment_within_spheres_of_topmost_atoms_μB": [{"Cr": 2.99, "Mo": {"least": 0.93, "greatest": 1.6}, "V": 1.36}, {"Cr": 2.85, "Mo": {"least": 0.85, "greatest": 1.61}, "V": 1.49}], "their_moment_within_spheres_in_the_crystal_μB": [{"Cr": 2.43, "Mo": 1.68, "V": 1.48}, {"Cr": 2.43, "Mo": 1.68, "V": 1.48}]}, "ground_state": {"method": "r²SCAN+U", "program": "our DFT code", "energy_above_hull_meV_per_atom": 29, "magnetic_order": "antiferromagnetic", "kind_of_order_is_decided_in_this_method": false}, "notes_on_the_results": {"notes": ["In HSE06 the crystal and the slab may have their open shells in different states, so its band edges are less sure.", "The surface stress isn't converged with thickness: a thinner slab gives 0.9 N/m.", "The cut breaks 9.4 Mo–O (2.11 to 2.13 Å), 4.7 Cr–O (1.98 to 2.07 Å) and 4.7 V–O (1.99 to 2.12 Å) bonds per nm², for the two new faces together.", "In the slab's middle, the orbitals that have a U started from the crystal's own filling. Near its faces they went on from a thinner slab's, which had started from that too. The free atoms were slightly shaken. Some or all of the outer Cr, Mo and V ions ended in another filling than the crystal's. The outer ions' other fillings weren't searched, and one may lie lower.", "The remaining notes are on the crystal's structure and ground state.", "The magnetic order is undecided, since the lowest states are too close to rank with confidence."]}, "run_times": {"this_property": ["The learned potential PET-OMat, first guess at the structure, which DFT may not use (20 atoms): 10 s on 4 vCPUs (AMD EPYC).", "The learned potential PET-OMat, screening and relaxations of candidate slabs, 8 runs: from 8 s (at most 96 atoms) to 6.0 min (at most 200 atoms, 7 faces) on 16 vCPUs (AMD EPYC), summing to 17 min.", "Our DFT code, r²SCAN+U single point, 27 runs (spin-polarised): from 20 s (20 atoms, 90 k-points) to 18 min (60 atoms, 121 k-points, cell with vacuum) on 16 vCPUs, summing to 2.8 h.", "Our DFT code, r²SCAN+U single point, 4 runs (20 atoms, spin-polarised): from 23 s (48 k-points) to 37 s (80 k-points) on 4 vCPUs (AMD EPYC), summing to 1.9 min.", "Our DFT code, r²SCAN+U single point, 2 runs (44 k-points, spin-polarised, cell with vacuum): 33 min (120 atoms) and 85 min (160 atoms) on 32 vCPUs (Intel Xeon).", "Our DFT code, r²SCAN+U relaxation in a fixed cell, 10 runs (spin-polarised): from 34 s (20 atoms, 72 k-points, 5 steps) to 13 min (120 atoms, 9 k-points, cell with vacuum, 7 steps) on 16 vCPUs (Intel Xeon), summing to 48 min.", "Our DFT code, r²SCAN+U single point with band energies, 2 runs (120 atoms, 12 k-points, spin-polarised, cell with vacuum): 8.8 min (bands at 22 k-points) and 15 min (bands at 17 k-points) on 16 vCPUs.", "Our DFT code, r²SCAN+U single point with band energies (20 atoms, 32 k-points, bands at 1 k-point, spin-polarised): 11 s on 4 vCPUs (AMD EPYC).", "Our DFT code, HSE06 single point with band energies (20 atoms, 32 k-points, bands at 4 k-points, spin-polarised): 82 s on 16 vCPUs (AMD EPYC).", "Our DFT code, HSE06 single point, unfinished (80 atoms, 8 k-points, spin-polarised, cell with vacuum): 5.0 h on 32 vCPUs (AMD EPYC).", "Our DFT code, HSE06 single point (80 atoms, 4 k-points, spin-polarised, cell with vacuum): 2.4 h on 32 vCPUs (Intel Xeon).", "Together these used 371 vCPU-hours.", "These runs were for 10 cuts of its faces together."]}}